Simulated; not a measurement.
{"formula": "(XeF2)(N2O4)", "space_group": "P-1", "property": "band gap under pressure", "method": {"name": "r²SCAN+rVV10, from cells of slightly less and more volume with the shape and atoms relaxed, at 0 K", "program": "dft", "known_error": "In our tests of r²SCAN on nine mostly stiff crystals without moments, the gap's dE/d ln V was on average 1.0 eV from the measured one and its dE/dP 7 meV per GPa, though a soft crystal's error per GPa can be many times that."}, "notes": ["Its molecules, chains or layers are only weakly bound to one another, so the modulus, and any slope per GPa, is rough.", "The slopes leave out spin–orbit coupling, which can change them.", "The remaining notes are on the crystal's structure and ground state.", "In a crystal of molecules, the gap in r²SCAN+rVV10 was typically 35 to 45% narrower than by G₀W₀ in our tests."], "caution": "Some of these results are doubtful; see the notes after them.", "values": {"gap_slope_with_pressure_meV_per_GPa": -121, "gap_slope_with_log_volume_eV": 1.69, "least_direct_gap_slope_with_log_volume_eV": 0.65, "hydrostatic_bulk_modulus_GPa": 13.9}, "structure": {"cell": {"a": 4.544, "b": 5.008, "c": 6.187, "alpha": 79.25, "beta": 88.39, "gamma": 80.56}, "sites": [["Xe", "1a", 0, 0, 0], ["N", "2i", 0.4984, 0.6373, 0.5727], ["O", "2i", 0.2829, 0.8082, 0.5347], ["O", "2i", 0.2885, 0.3907, 0.314], ["F", "2i", 0.2964, 0.233, 0.8536]], "relaxed_in": "r²SCAN+rVV10", "starting_structure": "a measured one from the Crystallography Open Database"}, "ground_state": {"method": "r²SCAN+rVV10", "program": "dft", "energy_above_hull_meV_per_atom": 106, "band_gap_eV": 2.77, "band_gap_with_spin_orbit_eV": 2.78, "magnetic_order": "none"}, "notes_on_the_results": {"notes": ["With 2% less and more volume (steps of 0.02 in ln V), and the shape and atoms relaxed, the pressure changes by +0.30 and −0.26 GPa, which is a bulk modulus of 13.9 GPa. Each 1% of volume changes a by 0.29%, b by 0.36% and c by 0.35%, and the angles too.", "The r²SCAN+rVV10 gap changes by −35 meV when squeezed and by +33 meV when stretched, so dE/d ln V is 1.69 eV and dE/dP is −121.4 meV per GPa.", "The least direct gap changes by −13 meV when squeezed and by +13 meV when stretched, so its dE/d ln V is 0.65 eV and its dE/dP is −46.7 meV per GPa.", "A slope of under 1 eV in the volume is within the method's error, so even its sign is unsure."]}, "run_times": {"this_property": ["r²SCAN+rVV10 relaxation in a fixed cell, 11 runs (9 atoms, 288 k-points): from 6 s (2 steps) to 57 s (6 steps) on 16 vCPUs, summing to 4.1 min.", "r²SCAN+rVV10 single point with band energies, 3 runs (9 atoms, 72 k-points, bands at 114 k-points): 4 to 7 s each on 16 vCPUs, summing to 15 s.", "Together these used 70 vCPU-minutes."]}}